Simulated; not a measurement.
{"formula": "LiFeMoO4Cl", "space_group": "P2_1/m", "property": "magnetic ordering temperature, exchange couplings and magnons", "method": {"name": "r²SCAN+U (U = 2.5 eV on Fe and 2.7 eV on Mo) fit to collinear orders' energies, with a classical Monte Carlo", "program": "The DFT code and UppASD 6.0.2", "known_error": "On oxides and fluorides with a U it was mostly too low, and came within a quarter of the measured ordering temperature for 7 of 9 in our first test but only 1 of 11 in a second, where it gave 0.1 to 2 times the measured one, and it was far too high for a ferromagnetic iodide."}, "notes": ["These values belong to the calculated collinear order, which may well not be the real one, and another order would have others.", "The couplings are from the energies of collinear orders, with the relaxed crystal held. 17 runs were made, in cells of up to 32 atoms. The k-meshes have 24 to 40 points.", "The model leaves out anisotropy, which can hold a collinear order against a small gain.", "The Curie–Weiss temperature is much rougher than an ordering temperature, and can have the wrong sign where couplings compete.", "A coupling's neighbours are the number of such pairs that an atom of its first site has, on average.", "With the same couplings, quantum spins S would have mean-field and Curie–Weiss temperatures (S + 1)/S times as large as these classical ones.", "With a U the couplings and magnons may still be too strong. Classical spins order too low, which can hide that in the temperature.", "The remaining notes are on the crystal's structure and ground state.", "In our tests on oxides, the gap in r²SCAN with a U missed measured ones by 0.5 eV on average, and was about as often too wide as too narrow.", "r²SCAN+U can choose the wrong magnetic order, or give one to a crystal that really has none."], "caution": "Some of these results are doubtful; see the notes after them.", "values": {"neel_temperature_K": 32, "mean_field_temperature_K": 82, "curie_weiss_temperature_K": -83, "model_keeps_the_order": false, "magnon_bandwidth_meV": null, "mean_spins_with_what_they_induce_μB": {"Fe": 4.0}, "chief_couplings": [{"pair": "Fe–Fe", "distance_Å": 5.06, "neighbours": 2, "spins": "opposed", "J_meV": -9.3}, {"pair": "Fe–Fe", "distance_Å": 5.22, "neighbours": 2, "spins": "opposed", "J_meV": -0.7}, {"pair": "Fe–Fe", "distance_Å": 5.31, "neighbours": 2, "spins": "opposed", "J_meV": -0.6}, {"pair": "Fe–Fe", "distance_Å": 5.96, "neighbours": 2, "spins": "parallel", "J_meV": -0.06}, {"pair": "Fe–Fe", "distance_Å": 6.88, "neighbours": 2, "spins": "parallel", "J_meV": -0.45}, {"pair": "Fe–Fe", "distance_Å": 7.09, "neighbours": 2, "spins": "parallel", "J_meV": 0.39}]}, "structure": {"cell": {"a": 5.061, "b": 6.879, "c": 7.094, "beta": 91.85}, "sites": [["Li", "2a", 0, 0, 0], ["Fe", "2e", 0.3193, 0.25, 0.2505], ["Mo", "2e", 0.5002, 0.25, 0.7632], ["O", "2e", 0.2467, 0.25, 0.9316], ["O", "2e", 0.3526, 0.25, 0.5389], ["O", "4f", 0.2975, 0.5396, 0.2058], ["Cl", "2e", 0.8119, 0.25, 0.2261]], "relaxed_in": "r²SCAN+U (U = 2.5 eV on Fe and 2.7 eV on Mo)", "starting_structure": "a measured one from the Crystallography Open Database"}, "ground_state": {"method": "r²SCAN+U", "program": "dft", "energy_above_hull_meV_per_atom": 0, "magnetic_order": "antiferromagnetic"}, "notes_on_the_results": {"notes": ["They are fitted to E = −Σ J e·e over pairs of unit vectors, so a positive J favours parallel spins. There are 7 couplings, out to 7.1 Å, which take in those of longer bonds. Of the couplings, 1 is too small to tell from none, and taken as none. The fit misses the energies by 0.02 meV per spin, where those energies span 21 meV per spin.", "All of one atom's couplings add up to: Fe +21.1 meV. In such a sum each counts as positive where it favours this order. In the model, parallel spins lie 21 meV per spin above this order, with the structure held.", "Cooled in UppASD, the model ends in a spiral or canted state, 0.08 meV per spin below this order. That gain is 0.7% of the cooled state's energy. In that state the Fe–Fe pairs at 5.22 Å that are opposed in this order have a mean cosine of −0.71, and the Fe–Fe pairs at 6.88 Å that are parallel in this order have a mean cosine of 0.00.", "In a classical Monte Carlo (UppASD) the cooled state orders at 32 K, against 82 K in mean field. That state isn't the collinear order that was calculated, but is nearly level with it and has no net moment either, so its temperatures are taken for the crystal's."]}, "run_times": {"this_property": ["r²SCAN+U single point, 15 runs (32 atoms, spin-polarised): from 11 s to 19 s (both of those: 24 k-points) on 16 vCPUs (AMD EPYC), summing to 3.9 min.", "r²SCAN+U single point, 2 runs (16 atoms, 40 k-points, spin-polarised): 20 to 29 s each on 4 vCPUs (AMD EPYC).", "UppASD, classical Heisenberg Monte Carlo temperature scan with the model's ground state (4 spins and 24 couplings per cell, supercells of some thousands of spins): 38 s on 16 vCPUs (AMD EPYC).", "Together these used 76 vCPU-minutes."]}}